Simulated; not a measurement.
{"formula": "La3RuGa3Ge2", "space_group": "P-62m", "property": "optical response and colour of a metal", "method": {"name": "r²SCAN", "program": "dft", "known_error": "In our tests on 21 metals, its reflectance near 633 nm missed the measured one by 4 percentage points in the median, but by 19 to 28 in copper, TiN and AuAl₂, and in an earlier test by 38 in VN."}, "notes": ["The spectrum is that of independent particles, without local fields or spin–orbit coupling. The free electrons' damping isn't calculated, but taken as 0.1 eV. The transitions between bands are smeared by 0.1 eV, and their lifetimes, which would smooth peaks and dips, are left out.", "A reflectance is a flat surface's at normal incidence, and the colour is that of its mirror reflection in daylight. They and ε are means over polarisations. The film is free-standing and has that mean ε, and the sunlight is AM1.5G. The sphere is far smaller than the wavelength, and a value for a range is a mean over photon energy.", "r²SCAN misplaces the f levels of La, so the transitions from or to them are unreliable.", "The lowest plasmon is taken as the first energy at which ε₁ rises through zero with an ε₂ under 2, or under 5 if that zero is sharp. The strongest peak of energy loss can lie far higher. Over 8 eV ε₁ often grazes zero, so the plasmon can be many eV wide, and another zero could have counted. Its energy hasn't been tested against measurement."], "values": {"unscreened_plasma_energy_of_free_electrons_eV": 2.5, "least_unscreened_plasma_energy_over_polarisations_eV": 2.3, "polarisation_of_plasmon_and_onset": "along c", "lowest_plasmon_eV": 13.89, "interband_onset_eV": null, "reflectance_percent": {"450 nm": 55, "550 nm": 54, "633 nm": 50, "650 nm": 50}, "permittivity_at_633_nm": {"ε1": 15, "ε2": 23}, "interband_ε2": {"0.5 eV": 19, "0.75 eV": 19, "1 eV": 18, "1.25 eV": 22, "1.5 eV": 20, "2 eV": 24, "3 eV": 20, "5 eV": 7.2}, "colour_CIELAB": {"L*": 78, "a*": -2, "b*": -1, "C*": 3}, "sunlight_absorbed_by_an_opaque_piece_percent": 48, "daylight_through_a_10_nm_film_percent": 16, "width_of_hyperbolic_range_eV": 0.0, "absorption_of_a_small_sphere_in_water_um2_per_um3": {"400 to 700 nm": 9.4, "700 to 1350 nm": 3.7}, "mean_interband_ε2_from_800_to_2500_nm": 20}, "structure": {"cell": {"a": 7.274, "c": 4.409}, "sites": [["La", "3f", 0.4019, 0, 0], ["Ru", "1a", 0, 0, 0], ["Ga", "3g", 0.7815, 0, 0.5], ["Ge", "2d", "1/3", "2/3", 0.5]], "relaxed_in": "r²SCAN", "starting_structure": "a calculated one from the Alexandria database"}, "ground_state": {"method": "r²SCAN", "program": "dft", "energy_above_hull_meV_per_atom": 73, "magnetic_order": "none"}, "notes_on_the_results": {"notes": ["The free electrons' plasma energy is 2.50 eV (2.3 across c and 2.9 along c). The plasmon is given for light polarised along c, where the crystal conducts best. That polarisation's ε₁ first rises through zero at 0.47 eV, but with an ε₂ of 12 that is too damped to count as a plasmon. The lowest zero that is sharp, or has little loss, is the plasmon at 13.89 eV.", "Up to 8 eV, the mean ε₂ of the transitions between bands has local peaks of 22 at 1.3 eV and 27 at 2.2 eV. For light polarised along c, the ε₂ of the transitions between bands is already over 1 at 0.3 eV, the lowest energy that is looked at, so no onset is given. A clear window, in which it stays under 1 just above the plasmon, is looked for only where the plasmon lies under 5 eV.", "At 633 nm, by axis, ε is 16 + 28i across c and 13 + 13i along c. Depending on the polarisation, it reflects 55% across c and 42% along c, a contrast of 13 points.", "The absorption of a small sphere of it in water has no strong, clear peak between 0.5 and 5 eV, but rises to 65 μm² per μm³ by 5 eV. The sphere's plasmon needs ε₁ near −3.5 and a small ε₂.", "From 2.52 eV to 3.08 eV, ε₁ is negative for one polarisation and positive for another, and that is the widest of several such stretches. But to count as hyperbolic it has to be larger in size than ε₂ in both, and no such range is 0.05 eV wide. Within that stretch it comes nearest at 3.00 eV, where ε is −1.7 + 20i across c and 2.6 + 22i along c."]}, "run_times": {"this_property": ["r²SCAN single point with independent-particle optics (9 atoms, 360 k-points, 159 bands, k·p interpolation between the k-points): 2.0 min on 4 vCPUs (AMD EPYC)."]}}